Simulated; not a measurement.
{"formula": "La2IrZn2", "space_group": "C2/m", "property": "Bader charges", "method": {"name": "r²SCAN, with Bader's analysis of the density", "program": "our DFT code", "known_error": "In our tests on over 100 crystals, our DFT code's and VASP's mean charges of an element differed by 0.01 e in the median, and by about 0.3 e at most, in perchlorates, where our DFT code's match a calculation with all the electrons."}, "notes": ["Sites are numbered by element in the order of the structure's list, and are given only where an element's atoms differ by 0.05 e or more.", "A Bader charge is not an oxidation state: in a salt it's usually smaller, and in an alloy it also counts how the atoms share the space.", "Our own script averages the atoms' charges, and gives any maximum of the density on a bond between two like atoms of a non-metal or metalloid to those atoms.", "Electrons between the atoms, as in an electride, count as an atom's unless the density has a maximum there.", "The values leave out spin–orbit coupling."], "values": {"mean_charges_e": {"La": 1.34, "Ir": -1.63, "Zn": -0.52}, "charges_of_unlike_sites_e": {"La1": 1.42, "La2": 1.26, "Zn1": -0.29, "Zn2": -0.75}, "mean_basin_volumes_Å3": {"La": 24.6, "Ir": 27.9, "Zn": 22.7}}, "structure": {"cell": {"a": 11.48, "b": 4.003, "c": 12.065, "beta": 117.8}, "sites": [["La", "4i", 0.0771, 0, 0.3615], ["La", "4i", 0.2095, 0, 0.1211], ["Ir", "4i", 0.273, 0, 0.6957], ["Zn", "4i", 0.3818, 0, 0.4142], ["Zn", "4i", 0.4916, 0, 0.1132]], "relaxed_in": "r²SCAN", "starting_structure": "a calculated one from the Alexandria database"}, "ground_state": {"method": "r²SCAN", "program": "our DFT code", "energy_above_hull_meV_per_atom": 12, "magnetic_order": "none"}, "run_times": {"this_property": ["Our DFT code, r²SCAN single point with Bader charges (10 atoms, 384 k-points): 20 s on 16 vCPUs (AMD EPYC)."]}}